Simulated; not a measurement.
{"formula": "CaRh4Ga6", "space_group": "P-6m2", "property": "optical response and colour of a metal", "method": {"name": "r²SCAN", "program": "dft", "known_error": "In our tests on 21 metals, its reflectance near 633 nm missed the measured one by 4 percentage points in the median, but by 19 to 28 in copper, TiN and AuAl₂, and in an earlier test by 38 in VN."}, "notes": ["The spectrum is that of independent particles, without local fields or spin–orbit coupling. The free electrons' damping isn't calculated, but taken as 0.1 eV. The transitions between bands are smeared by 0.1 eV, and their lifetimes, which would smooth peaks and dips, are left out.", "A reflectance is a flat surface's at normal incidence, and the colour is that of its mirror reflection in daylight. They and ε are means over polarisations. The film is free-standing and has that mean ε, and the sunlight is AM1.5G. The sphere is far smaller than the wavelength, and a value for a range is a mean over photon energy.", "The lowest plasmon is taken as the first energy at which ε₁ rises through zero with an ε₂ under 2, or under 5 if that zero is sharp. The strongest peak of energy loss can lie far higher. Over 8 eV ε₁ often grazes zero, so the plasmon can be many eV wide, and another zero could have counted. Its energy hasn't been tested against measurement."], "structure": {"cell": {"a": 7.414, "c": 3.754}, "sites": [["Ca", "1a", 0, 0, 0], ["Rh", "1c", "1/3", "2/3", 0], ["Rh", "3k", 0.7966, 0.2034, 0.5], ["Ga", "3j", 0.5323, 0.4677, 0], ["Ga", "3k", 0.1925, 0.8075, 0.5]], "relaxed_in": "r²SCAN", "starting_structure": "a calculated one from the Alexandria database"}, "values": {"unscreened_plasma_energy_of_free_electrons_eV": 4.14, "least_unscreened_plasma_energy_over_polarisations_eV": 2.99, "polarisation_of_plasmon_and_onset": "along c", "lowest_plasmon_eV": 14.85, "interband_onset_eV": null, "reflectance_percent": {"450 nm": 60, "550 nm": 59, "633 nm": 60, "650 nm": 61}, "permittivity_at_633_nm": {"ε1": -6.2, "ε2": 18}, "interband_ε2": {"0.5 eV": 76, "0.75 eV": 62, "1 eV": 67, "1.25 eV": 43, "1.5 eV": 26, "2 eV": 18, "3 eV": 9.9, "5 eV": 6.9}, "plasmonic_quality_−ε1/ε2_at_633_nm": 0.34, "colour_CIELAB": {"L*": 81, "a*": 1, "b*": 0, "C*": 1}, "sunlight_absorbed_by_an_opaque_piece_percent": 33, "daylight_through_a_10_nm_film_percent": 24, "width_of_hyperbolic_range_eV": 0.0, "absorption_of_a_small_sphere_in_water_um2_per_um3": {"400 to 700 nm": 18, "700 to 1350 nm": 3.8}, "mean_interband_ε2_from_800_to_2500_nm": 53}, "ground_state": {"method": "r²SCAN", "program": "dft", "energy_above_hull_meV_per_atom": 89, "magnetic_order": "none"}, "notes_on_the_results": {"notes": ["The free electrons' plasma energy is 4.14 eV (3.0 across c and 5.8 along c). The plasmon is given for light polarised along c, where the crystal conducts best. That polarisation's ε₁ first rises through zero at 3.73 eV, but with an ε₂ of 7.5 that is too damped to count as a plasmon. The lowest zero that is sharp, or has little loss, is the plasmon at 14.85 eV.", "For light polarised along c, the ε₂ of the transitions between bands is already over 1 at 0.3 eV, the lowest energy that is looked at, so no onset is given. A clear window, in which it stays under 1 just above the plasmon, is looked for only where the plasmon lies under 5 eV.", "At 633 nm, depending on the polarisation, it reflects 59% across c and 62% along c, a contrast of 3 points.", "The absorption of a small sphere of it in water has no strong, clear peak between 0.5 and 5 eV, but rises to 66 μm² per μm³ by 5 eV. The sphere's plasmon needs ε₁ near −3.5 and a small ε₂.", "From 5.41 eV to 6.36 eV, ε₁ is negative for one polarisation and positive for another, and that is the widest of several such stretches. But to count as hyperbolic it has to be larger in size than ε₂ in both, and no such range is 0.05 eV wide. Within that stretch it comes nearest at 5.83 eV, where ε is −0.51 + 6.1i across c and 0.51 + 5.9i along c."]}, "run_times": {"this_property": ["r²SCAN single point with independent-particle optics (11 atoms, 432 k-points, 162 bands, k·p interpolation between the k-points): 3.2 min on 4 vCPUs (Intel Xeon)."]}}